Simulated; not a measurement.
{"formula": "CeGaTe2", "space_group": "P2_1/m", "property": "magnetic ground state among collinear orders", "method": {"name": "r²SCAN+rVV10", "program": "dft", "known_error": "On compounds of Ce, Yb and the actinides in our tests, it told rightly whether a magnet has a net moment or is an antiferromagnet in 29 of 41, and gave moments to 30 of 43 that have no magnetic order. Its competing phases and elements may have used any of our builds. Put on one zero, their energies agreed within 0.13 meV per atom in nine of ten, but about one magnetic run in fifty ended in another state."}, "notes": ["The moments are spins alone, and a site's is that within a sphere whose radius is about 0.4 of its atom's shortest bond.", "The values with spin–orbit coupling rest on a further run, with no atom moved and the spins started along c. All the others leave it out. A small change in Ce's spin doesn't show that the coupling matters little.", "r²SCAN leaves the 4f electron of trivalent Ce at the Fermi level, which can make an insulator a metal. A partly filled 4f shell has several states in r²SCAN, and a calculation can end in one that is up to 0.1 eV per atom above the lowest.", "Beside the open 4f shell of trivalent Ce, Eu or Yb, the gap in r²SCAN+rVV10 usually opens at the 4f levels, and was 4 to 8 times too narrow in our tests on five oxides.", "The moment on Ce is the spin alone, without the orbital moment, which opposes the spin and is usually larger."], "caution": "Some of these results are doubtful; see the notes after them.", "structure": {"cell": {"a": 6.243, "b": 4.455, "c": 8.8, "beta": 110.48}, "sites": [["Ce", "2e", 0.1361, 0.25, 0.2922], ["Ga", "2e", 0.2631, 0.25, 0.8128], ["Te", "2e", 0.7049, 0.25, 0.4216], ["Te", "2e", 0.7249, 0.25, 0.9298]], "relaxed_in": "r²SCAN+rVV10", "starting_structure": "a calculated one from the Alexandria database"}, "values": {"magnetic_order": "antiferromagnetic", "kind_of_order_is_decided_in_this_method": true, "net_moment_μB_per_formula_unit": 0.0, "site_moments_μB": {"Ce": [1.01, -1.01]}, "with_spin_orbit": {"sizes_of_spin_moments_μB": {"Ce": 1.0}}, "without_it_on_the_same_k_points": {"sizes_of_spin_moments_μB": {"Ce": 1.01}}, "list_of_orders": [{"order": "the ground state's order (spins opposed in all of the Ce–Ce pairs at 4.47 Å, half at 5.07 Å, half at 5.22 Å, half at 5.30 Å and all at 6.23 Å)", "energy_meV_per_magnetic_atom": -120}, {"order": "spins opposed in none of the Ce–Ce pairs at 4.47 Å, none at 5.07 Å, all at 5.22 Å, all at 5.30 Å and all at 6.23 Å", "energy_meV_per_magnetic_atom": -118}, {"order": "spins opposed in none of the Ce–Ce pairs at 4.47 Å, all at 5.07 Å, none at 5.22 Å, none at 5.30 Å and all at 6.23 Å", "energy_meV_per_magnetic_atom": -116}, {"order": "spins opposed in all of the Ce–Ce pairs at 4.47 Å, half at 5.07 Å, half at 5.22 Å, half at 5.30 Å and none at 6.23 Å", "energy_meV_per_magnetic_atom": -1.0}, {"order": "parallel spins", "energy_meV_per_magnetic_atom": 0}]}, "ground_state": {"method": "r²SCAN+rVV10", "program": "dft", "energy_above_hull_meV_per_atom": 26}, "notes_on_the_results": {"notes": ["By their coarse meshes of k-points, the list's energies can be several meV off.", "Spins are opposed in all of the Ce–Ce pairs at 4.46 Å and in half at 5.06 Å. The spins form (1 1 −2) layers 1.2 to 1.8 Å apart, two up and two down. The pairs that Te bridges at over 140° are Ce–Te–Ce at 6.24 Å (142°), all opposed.", "This is the lowest state found from 11 collinear starts. The list's distances and energies, per Ce, are from rougher runs with fewer k-points, on the structure relaxed from parallel spins. With the two compared states relaxed and with the full k-points, this state lies 1.1 meV per Ce below parallel spins. The list leaves out further states, from −0.5 up.", "In its magnetic order, a distortion shifts atoms by up to 0.02 Å, which is averaged out in the structure that is given.", "The list's differences are far larger than the final runs', so its states probably have other fillings of the orbitals, and those differences aren't couplings of the spins."]}}